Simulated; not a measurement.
{"material": "amorphous SiO₂/largely crystalline HfO₂ with an oxide layer of 50% Ba and 50% Pa", "family": "dipole layers between amorphous silica and largely crystalline hafnia", "design": {"dopant": "Ba", "codopant": "Pa", "share": 50}, "added_cations_1e14_per_cm2": {"Ba": 3.63, "Pa": 3.63}, "method": "Learned potentials made this structure. NEP89 quenched the two films, and PET-MAD relaxed them, and then, with every mass set to 25 u, melted the middle of the stack at 5000 K, held it at 3200 K for 4.5 ps, cooled it to 1400 K in 9 ps and then to 100 K, and relaxed it. r²SCAN at 500 eV (PAW, Γ point, dipole correction) then relaxed it for up to 12 steps, towards 0.12 eV/Å. Atoms tagged 0 stayed where the potentials put them, and those tagged 2 moved as one body. The undoped stacks' and crystalline oxides' values were calculated beforehand in the DFT code, with the same PAW files. A threshold shift is the vacuum step of a blank, which is the same stack with a layer of HfO₂, less this stack's.", "check_against_measurements": "This method missed its check: for six elements, differences between mean shifts were 0.32 V off, where 0.25 was allowed and predicting no change gives 0.44. That supports a large change's direction, and not its size. The other quantities are unchecked. No measured shift was compared for Ba. No measured shift was compared for Pa.", "limits": "There is no silicon channel, gate metal or fixed charge, and the layer was put at the interface by hand. The potentials have no explicit long-range electrostatics. PET-MAD's energies favour large dipoles more than r²SCAN's do, so it probably exaggerates differences between layers. The slab's free faces can set its gap. The melt's height is fixed by an assumed volume for each oxide, which the added thickness mostly repeats.", "note": "This is one small glass. Its step scatters from glass to glass by 0.6 to 1.2 V, depending on the layer, so only the mean of many is a prediction. A state's shares are as the DFT code divides it among the atoms, and another division would give other shares.", "zero_of_the_shifts": "The blank only adds HfO₂ to HfO₂, which should shift nothing, yet its vacuum step lies 0.26 ± 0.05 V from that of the stack with no layer, for an unknown cause. So the zero of these shifts is unsure by about that much, and those from the blank were mostly more negative than the measured ones.", "threshold_shift_of_all_cells_V": {"mean": -0.665, "standard_error": 0.073, "cells": 128, "mean_from_the_stack_with_no_layer": -0.401}, "r2SCAN": {"vacuum_step_hafnia_less_silica_eV": -1.088, "slab_gap_eV": 3.235, "highest_filled_state_shares": {"O": 0.93, "Si": 0.02, "Hf": 0.01, "Ba": 0.01, "Pa": 0.03}, "lowest_empty_state_shares": {"O": 0.12, "Si": 0.0, "Hf": 0.02, "Ba": 0.0, "Pa": 0.86}, "threshold_shift_V": 0.541, "largest_force_left_eV_per_angstrom": 0.109, "dopants": {"Ba": {"effective_coordination_number": 5.71, "oxygen_bond_angstrom": 2.714, "share_of_its_oxygens_on_Si": 0.48, "share_of_its_oxygens_on_Hf": 0.48}, "Pa": {"effective_coordination_number": 5.36, "oxygen_bond_angstrom": 2.181, "share_of_its_oxygens_on_Si": 0.26, "share_of_its_oxygens_on_Hf": 0.7}}, "Si_O_Si_bridges": 42, "oxygens_on_one_Si": 12, "O_O_bonds": 0}, "structure_from_the_learned_potentials": {"cell_angstrom": [10.5, 10.5, 30.0], "elements": "O O Si Si O O O O O Si O O O Si Si Si O O Si O Si O O Si O Si O Si O O O O O O O Si Si O Si O Si Si Si O O O Si Si O Si O O O O Si O O Si O O O O O O Si O O O O O Si O Hf O O O O Hf Hf Hf O O O O O Hf O Hf O Hf O O O O Hf Hf O O Hf O O O Hf Hf Hf O O O O Hf O O Hf O O Hf Hf O O O O O O O O Hf O Hf O O O O Hf O O O Hf Hf O Hf O O Hf O O O Ba Pa Pa Pa Pa O O O Ba O Ba O O O O Ba O O O O", "tags": "0101110001010011111010110011101101100000001000010100000110111011010100112212122211112121211122221212111212221122211211221221111211121221222112121111111111111111111111", "positions_angstrom": [[4.548, 9.423, 6.435], [9.868, 3.829, 9.318], [1.286, 8.733, 9.044], [0.906, 2.02, 10.272], [6.137, 3.703, 12.932], [3.905, 0.065, 9.925], [8.358, 1.677, 8.606], [8.595, 7.397, 7.899], [8.01, 4.345, 7.711], [3.998, 6.229, 10.434], [7.079, 8.586, 5.946], [9.973, 1.791, 10.979], [4.397, 6.359, 8.822], [4.321, 5.8, 7.326], [4.996, 8.666, 12.294], [2.628, 8.715, 18.097], [8.79, 8.591, 10.313], [8.265, 7.628, 12.873], [9.222, 4.711, 10.519], [0.946, 1.65, 8.588], [9.318, 7.392, 9.346], [2.76, 8.645, 8.357], [6.107, 1.373, 9.904], [4.761, 3.676, 12.128], [8.089, 6.135, 5.72], [7.242, 4.876, 6.366], [8.282, 6.691, 16.878], [4.456, 1.569, 9.818], [8.648, 10.168, 12.401], [6.336, 0.711, 5.464], [4.384, 7.563, 11.241], [2.41, 5.925, 10.653], [6.229, 2.314, 7.503], [3.425, 5.16, 15.297], [1.794, 4.96, 13.08], [0.662, 1.818, 6.977], [0.393, 9.435, 6.37], [3.767, 2.085, 8.437], [6.037, 2.273, 5.905], [2.039, 2.406, 6.401], [8.977, 3.139, 8.175], [6.831, 1.205, 8.504], [2.774, 10.234, 11.034], [0.237, 0.528, 6.071], [6.647, 10.227, 7.883], [4.456, 2.57, 5.765], [3.451, 2.866, 7.02], [8.032, 8.77, 11.781], [1.895, 8.942, 5.928], [1.508, 4.854, 11.472], [9.952, 2.892, 6.892], [6.951, 3.549, 5.394], [3.434, 4.455, 7.302], [9.718, 8.455, 5.776], [8.378, 7.651, 6.312], [4.338, 2.504, 11.086], [1.614, 3.458, 10.652], [3.227, 8.516, 6.783], [3.662, 9.773, 12.325], [10.419, 5.202, 11.505], [7.893, 5.417, 19.647], [3.613, 6.975, 6.455], [5.218, 8.355, 13.839], [4.725, 5.002, 11.195], [6.135, 9.835, 6.385], [8.628, 6.082, 9.975], [0.512, 7.299, 9.221], [6.409, 9.099, 11.563], [0.296, 9.447, 7.983], [5.799, 5.492, 6.76], [2.673, 4.209, 14.267], [1.632, 9.202, 10.537], [1.493, 0.109, 23.076], [5.328, 8.863, 22.597], [7.119, 4.317, 15.762], [0.125, 0.113, 24.549], [6.196, 8.676, 18.846], [9.33, 1.858, 24.177], [1.492, 7.109, 23.075], [9.33, 8.857, 24.179], [3.49, 9.404, 19.354], [8.027, 1.283, 19.511], [1.345, 0.199, 20.954], [4.765, 2.575, 15.855], [5.373, 7.112, 24.555], [5.084, 8.571, 20.458], [8.185, 0.108, 24.605], [5.799, 5.439, 20.26], [2.605, 1.859, 22.793], [2.387, 5.537, 19.747], [2.621, 1.728, 17.433], [0.6, 1.906, 19.098], [0.126, 7.112, 24.55], [8.185, 3.609, 24.604], [4.077, 8.858, 24.18], [6.742, 7.109, 23.081], [1.221, 9.505, 18.553], [0.078, 5.365, 22.592], [2.362, 0.825, 19.214], [7.853, 1.859, 22.793], [7.142, 1.196, 15.912], [6.367, 10.398, 20.875], [9.757, 5.124, 20.62], [1.493, 3.609, 23.076], [0.373, 8.867, 20.45], [8.184, 7.108, 24.606], [5.373, 0.111, 24.554], [7.854, 5.36, 22.792], [6.254, 2.592, 18.283], [9.875, 1.605, 20.61], [7.856, 8.858, 22.793], [5.374, 3.611, 24.556], [4.077, 5.358, 24.182], [3.216, 9.123, 16.684], [9.321, 10.149, 20.791], [4.078, 1.858, 24.182], [6.049, 1.841, 20.228], [2.341, 4.434, 17.908], [0.078, 8.863, 22.593], [5.327, 5.364, 22.598], [1.246, 7.085, 20.921], [0.125, 3.61, 24.548], [2.932, 3.61, 24.604], [8.992, 3.495, 17.85], [6.537, 7.206, 21.028], [6.558, 2.686, 14.7], [6.419, 3.618, 21.003], [6.742, 0.108, 23.082], [4.135, 1.62, 19.653], [8.51, 10.07, 17.602], [0.052, 5.178, 16.078], [2.933, 0.109, 24.604], [7.63, 4.986, 17.611], [0.078, 1.864, 22.591], [2.606, 8.859, 22.789], [1.294, 4.193, 20.817], [9.329, 5.359, 24.178], [6.741, 3.609, 23.081], [5.326, 1.864, 22.598], [8.279, 1.59, 17.425], [4.051, 4.295, 19.755], [2.932, 7.109, 24.603], [7.935, 9.507, 19.357], [2.605, 5.359, 22.791], [4.09, 6.788, 20.276], [1.918, 1.085, 11.189], [3.185, 0.654, 14.943], [4.282, 3.388, 17.699], [10.412, 7.026, 17.274], [8.035, 1.742, 12.021], [0.647, 3.29, 16.982], [8.13, 3.863, 11.284], [2.26, 7.135, 18.182], [5.681, 5.342, 18.112], [4.773, 7.078, 15.951], [8.519, 2.651, 13.831], [8.931, 5.361, 13.867], [9.418, 8.036, 19.357], [3.669, 3.344, 13.295], [1.78, 3.085, 15.054], [0.167, 5.545, 18.864], [8.092, 9.412, 14.959], [9.138, 3.378, 20.96], [6.446, 1.163, 13.23], [10.413, 8.211, 15.784], [10.056, 1.666, 16.395]]}, "structure_after_r2SCAN": {"cell_angstrom": [10.5, 10.5, 30.0], "elements": "O O Si Si O O O O O Si O O O Si Si Si O O Si O Si O O Si O Si O Si O O O O O O O Si Si O Si O Si Si Si O O O Si Si O Si O O O O Si O O Si O O O O O O Si O O O O O Si O Hf O O O O Hf Hf Hf O O O O O Hf O Hf O Hf O O O O Hf Hf O O Hf O O O Hf Hf Hf O O O O Hf O O Hf O O Hf Hf O O O O O O O O Hf O Hf O O O O Hf O O O Hf Hf O Hf O O Hf O O O Ba Pa Pa Pa Pa O O O Ba O Ba O O O O Ba O O O O", "tags": "0101110001010011111010110011101101100000001000010100000110111011010100112212122211112121211122221212111212221122211211221221111211121221222112121111111111111111111111", "positions_angstrom": [[4.548, 9.423, 6.435], [9.894, 3.821, 9.304], [1.286, 8.733, 9.044], [0.886, 1.994, 10.266], [6.228, 3.669, 12.736], [3.922, 0.086, 9.948], [8.358, 1.677, 8.606], [8.595, 7.397, 7.899], [8.01, 4.345, 7.711], [3.944, 6.269, 10.401], [7.079, 8.586, 5.946], [9.964, 1.727, 10.962], [4.397, 6.359, 8.822], [4.321, 5.8, 7.326], [4.942, 8.65, 12.23], [2.241, 8.47, 17.822], [8.761, 8.607, 10.227], [8.138, 7.529, 12.683], [9.294, 4.698, 10.532], [0.946, 1.65, 8.588], [9.332, 7.382, 9.33], [2.76, 8.645, 8.357], [6.106, 1.398, 9.903], [4.806, 3.732, 12.035], [8.089, 6.135, 5.72], [7.242, 4.876, 6.366], [7.9, 6.366, 16.51], [4.453, 1.594, 9.807], [8.526, 10.112, 12.329], [6.336, 0.711, 5.464], [4.226, 7.652, 11.15], [2.375, 5.89, 10.556], [6.229, 2.314, 7.503], [3.399, 4.751, 15.418], [2.049, 4.874, 12.983], [0.662, 1.818, 6.977], [0.393, 9.435, 6.37], [3.767, 2.085, 8.437], [6.037, 2.273, 5.905], [2.039, 2.406, 6.401], [8.977, 3.139, 8.175], [6.831, 1.205, 8.504], [2.776, 10.243, 11.03], [0.237, 0.528, 6.071], [6.647, 10.227, 7.883], [4.456, 2.57, 5.765], [3.451, 2.866, 7.02], [7.948, 8.726, 11.657], [1.895, 8.942, 5.928], [1.54, 4.82, 11.435], [9.952, 2.892, 6.892], [6.951, 3.549, 5.394], [3.434, 4.455, 7.302], [9.718, 8.455, 5.776], [8.378, 7.651, 6.312], [4.284, 2.671, 10.943], [1.599, 3.43, 10.616], [3.227, 8.516, 6.783], [3.632, 9.772, 12.337], [10.461, 5.163, 11.57], [7.518, 5.163, 19.333], [3.613, 6.975, 6.455], [5.205, 8.217, 13.741], [4.714, 5.149, 11.285], [6.135, 9.835, 6.385], [8.697, 6.063, 9.981], [0.512, 7.299, 9.221], [6.327, 9.053, 11.441], [0.296, 9.447, 7.983], [5.799, 5.492, 6.76], [2.682, 3.973, 14.202], [1.62, 9.229, 10.528], [1.107, -0.138, 22.747], [4.942, 8.616, 22.268], [6.509, 4.024, 15.562], [-0.261, -0.135, 24.22], [5.789, 8.416, 18.497], [8.944, 1.611, 23.848], [1.106, 6.862, 22.746], [8.944, 8.61, 23.85], [3.088, 9.161, 19.077], [7.645, 1.045, 19.189], [0.96, -0.044, 20.625], [4.348, 2.066, 15.652], [4.987, 6.865, 24.226], [4.697, 8.328, 20.144], [7.799, -0.139, 24.276], [5.407, 5.192, 19.962], [2.219, 1.612, 22.464], [2.013, 5.269, 19.446], [2.177, 1.551, 17.141], [0.195, 1.686, 18.799], [-0.26, 6.864, 24.221], [7.799, 3.362, 24.275], [3.691, 8.61, 23.851], [6.356, 6.862, 22.752], [0.828, 9.255, 18.229], [-0.308, 5.117, 22.263], [1.975, 0.604, 18.892], [7.467, 1.612, 22.464], [6.797, 0.971, 15.618], [5.984, 10.145, 20.532], [9.38, 4.889, 20.299], [1.106, 3.362, 22.747], [-0.02, 8.628, 20.136], [7.798, 6.861, 24.277], [4.987, -0.136, 24.225], [7.468, 5.113, 22.463], [5.904, 2.445, 17.994], [9.474, 1.363, 20.297], [7.47, 8.611, 22.464], [4.988, 3.364, 24.226], [3.691, 5.111, 23.852], [2.873, 8.897, 16.432], [8.928, 9.895, 20.475], [3.692, 1.61, 23.853], [5.662, 1.613, 19.882], [1.945, 4.139, 17.656], [-0.308, 8.616, 22.264], [4.941, 5.116, 22.269], [0.831, 6.827, 20.594], [-0.261, 3.363, 24.219], [2.546, 3.362, 24.275], [8.636, 3.251, 17.442], [6.167, 6.979, 20.694], [6.022, 2.403, 14.454], [6.037, 3.369, 20.685], [6.356, -0.139, 22.753], [3.757, 1.385, 19.296], [8.13, 9.811, 17.323], [-0.238, 4.934, 15.801], [2.547, -0.139, 24.275], [7.215, 4.699, 17.33], [-0.308, 1.616, 22.262], [2.22, 8.612, 22.46], [0.921, 3.932, 20.522], [8.943, 5.112, 23.849], [6.355, 3.362, 22.752], [4.94, 1.617, 22.268], [7.944, 1.335, 17.109], [3.68, 4.068, 19.451], [2.546, 6.861, 24.274], [7.535, 9.241, 19.063], [2.219, 5.112, 22.462], [3.702, 6.559, 19.977], [1.932, 1.095, 11.207], [2.545, 0.346, 14.76], [3.923, 3.2, 17.327], [10.036, 6.762, 16.991], [7.95, 1.694, 11.95], [0.287, 3.043, 16.696], [8.202, 3.842, 11.277], [1.891, 6.889, 17.879], [5.289, 5.14, 17.842], [4.604, 6.983, 15.913], [8.251, 2.448, 13.77], [8.356, 5.19, 13.701], [9.034, 7.768, 19.042], [3.902, 3.236, 13.339], [1.61, 2.905, 14.78], [-0.202, 5.25, 18.532], [7.782, 9.177, 14.749], [8.764, 3.145, 20.632], [6.18, 1.085, 12.888], [10.095, 7.98, 15.538], [9.764, 1.362, 16.128]]}, "run_times": ["melt and quench of 2 cells with the learned potential PET-MAD, 64 runs (166 atoms): 2,533 to 7,048 s each on 4 vCPUs (AMD EPYC, Intel Xeon).", "r²SCAN relaxation, 128 runs (166 atoms): 292 to 1,799 s each on 16 vCPUs (AMD EPYC, Intel Xeon).", "HSE06 single point, 4 runs (166 atoms): 450 to 884 s each on 16 vCPUs (AMD EPYC, Intel Xeon)."]}